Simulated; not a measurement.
{"formula": "FeNi", "space_group": "Pmma", "property": "relaxed structure and formation energy", "method": {"name": "r²SCAN", "program": "dft", "known_error": "On magnetic metals in our tests, it missed measured formation enthalpies by 0.08 eV per atom and volumes by 2% on average. Its competing phases and elements may have used one too. Put on one zero, their energies agreed within 0.13 meV per atom in nine of ten, but about one magnetic run in fifty ended in another state."}, "notes": ["A learned potential took the relaxation's first steps, and DFT finished it. No distortion of lower symmetry was looked for, except any that an order of spins or orbitals brings, so the crystal may be unstable against one.", "The hull is built from a list of measured and predicted phases of these elements, in the same method. Most of those were relaxed by a learned potential and then loosely by DFT, which in a few left the potential's cell as it was.", "In our tests the cohesive energies of 22 transition metals missed by 0.4 eV per atom on average, and a compound carries its elements' errors in proportion.", "The states at the Fermi level are averaged over about 0.1 eV.", "The formation energy is relative to ferromagnetic bcc Fe and ferromagnetic fcc Ni.", "r²SCAN puts the magnetic metals Cr, Fe and Co too low in energy beside many of their compounds, so one that has been made can seem unstable, most of all where that element is among its competing phases. In our tests, the formation energies of CoSb, Co₂P, Zr₂Co, HfCo₂, FeGe, FeSi and Cr₃Si lay about 0.1 to 0.2 eV per atom above measured ones, but those of Pt's alloys with Cr or Fe (CrPt₃, FePt, FePt₃ and Fe₃Pt) lay about as far below.", "r²SCAN can give a metal moments that are too large, or that the real one lacks, and can choose the wrong order."], "values": {"formation_energy_eV_per_atom": -0.064, "energy_above_hull_meV_per_atom": 40, "cohesive_energy_eV_per_atom": 4.72, "band_gap_eV": 0.0, "states_at_fermi_level_per_eV_per_atom": 0.51, "unenhanced_sommerfeld_coefficient_mJ_per_K2_per_mol_of_atoms": 1.21, "density_g_per_cm3": 8.45, "volume_Å3_per_atom": 11.26, "magnetic_order": "ferromagnetic", "kind_of_order_is_decided_in_this_method": true, "net_moment_μB_per_formula_unit": 3.61, "dimensions_of_bonding": 3, "is_polar": false, "nearest_neighbours_Å": {"Fe–Ni": 2.47}, "neighbours": {"Fe": "8 Ni (2 at 2.47, 4 at 2.49 and 2 at 2.53 Å) and 4 Fe (2 at 2.50 and 2 at 2.64 Å) [anticuboctahedron]", "Ni": "8 Fe (2 at 2.47, 4 at 2.49 and 2 at 2.53 Å) and 4 Ni (2 at 2.50 and 2 at 2.60 Å) [anticuboctahedron]"}, "lowest_mixture_of_other_formulas": [{"formula": "FeNi3", "space_group": "Pm-3m", "share_of_atoms": 0.609, "formation_energy_eV_per_atom": -0.13, "structure_is_from": "the Materials Project"}, {"formula": "Fe8Ni", "space_group": "I4/mmm", "share_of_atoms": 0.391, "formation_energy_eV_per_atom": -0.044, "structure_is_from": "Alexandria"}], "energy_above_that_mixture_meV_per_atom": 32}, "measured": ["Measured on FeNi (tetrataenite, P4/mmm): density 8.28 g/cm³.", "Measured on FeNi (tetrataenite, P4/mmm): density 8.275 g/cm³ (calculated from cell).", "Measured on Fe0.5Ni0.5 (alloy, Fm-3m): saturation moment per atom 1.56 μB (single crystal, 300 K, disordered, volume magnetization).", "Measured on Fe0.5Ni0.5 (alloy, Fm-3m): saturation moment per atom 1.69 μB (experimental value quoted from Swartzendruber et al.).", "Measured on Fe0.5Ni0.5 (alloy, Fm-3m): saturation moment per atom 1.65 μB (magnetisation).", "Measured on FeNi (P4/mmm): volume 11.49 Å³/atom (diffraction)."], "structure": {"cell": {"a": 4.162, "b": 2.497, "c": 4.333}, "sites": [["Fe", "2e", 0.25, 0, 0.1881], ["Ni", "2f", 0.25, 0.5, 0.6799]], "relaxed_in": "r²SCAN", "before_relaxation": {"source": "a calculated one from the Alexandria database", "space_group": "Pmma", "cell": {"a": 4.118, "b": 2.5, "c": 4.387}, "sites": [["Fe", "2e", 0.25, 0, 0.1743], ["Ni", "2f", 0.25, 0.5, 0.6723]]}}, "notes_on_the_results": {"notes": ["The crystal lies 40 meV per atom above another structure of this formula, a measured one (COD 9010017) in space group P4/mmm. That structure has a formation energy of −0.105 eV per atom and 11.2 Å³ per atom, and is listed with 2 atoms in its primitive cell. On its own mesh of k-points, that structure's gap is zero in r²SCAN."]}, "run_times": {"relaxation_and_ground_state": ["The learned potential PET-OMat, first guess at the structure, which DFT may not use (4 atoms): 9 s on 4 vCPUs (AMD EPYC).", "r²SCAN single point, 13 runs: from 6 s (4 atoms, 192 k-points, spin-polarised) to 19 s (8 atoms, 490 k-points, spin-polarised, light settings) on 4 vCPUs (AMD EPYC), summing to 2.9 min.", "r²SCAN single point, 6 runs (spin-polarised): from 9 s (8 atoms, 8×8×8 k-mesh, light settings) to 14 s (8 atoms, 504 k-points, light settings) on 16 vCPUs (AMD EPYC), summing to 65 s.", "r²SCAN relaxation, 5 runs (spin-polarised): from 10 s (4 atoms, 840 k-points, 6 steps) to 35 s (16 atoms, 210 k-points, 7 steps) on 16 vCPUs (AMD EPYC), summing to 95 s.", "r²SCAN single point (4 atoms, 980 k-points, spin-polarised, light settings): 27 s on 4 vCPUs (AMD EPYC).", "r²SCAN single point with band energies (4 atoms, 4,598 k-points, bands at 714 k-points, spin-polarised): 23 s on 16 vCPUs (AMD EPYC).", "Together these used 63 vCPU-minutes."]}}